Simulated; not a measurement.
{"formula": "Zr6AlP2", "space_group": "P-62m", "property": "optical response and colour of a metal", "method": {"name": "r²SCAN", "program": "dft", "known_error": "In our tests on 21 metals, its reflectance near 633 nm missed the measured one by 4 percentage points in the median, but by 19 to 28 in copper, TiN and AuAl₂, and in an earlier test by 38 in VN."}, "notes": ["The spectrum is that of independent particles, without local fields or spin–orbit coupling. The free electrons' damping isn't calculated, but taken as 0.1 eV. The transitions between bands are smeared by 0.1 eV, and their lifetimes, which would smooth peaks and dips, are left out.", "A reflectance is a flat surface's at normal incidence, and the colour is that of its mirror reflection in daylight. They and ε are means over polarisations. The film is free-standing and has that mean ε, and the sunlight is AM1.5G. The sphere is far smaller than the wavelength, and a value for a range is a mean over photon energy. The dip is the lowest clear local minimum from 390 to 750 nm, and its place is only rough.", "The lowest plasmon is taken as the first energy at which ε₁ rises through zero with an ε₂ under 2, or under 5 if that zero is sharp. The strongest peak of energy loss can lie far higher. Over 8 eV ε₁ often grazes zero, so the plasmon can be many eV wide, and another zero could have counted. Its energy hasn't been tested against measurement."], "structure": {"cell": {"a": 7.258, "c": 3.861}, "sites": [["Zr", "3f", 0.4138, 0, 0], ["Zr", "3g", 0.7412, 0, 0.5], ["Al", "1a", 0, 0, 0], ["P", "2d", "1/3", "2/3", 0.5]], "relaxed_in": "r²SCAN", "starting_structure": "a calculated one from the Alexandria database"}, "values": {"unscreened_plasma_energy_of_free_electrons_eV": 2.31, "least_unscreened_plasma_energy_over_polarisations_eV": 1.76, "polarisation_of_plasmon_and_onset": "along c", "lowest_plasmon_eV": 17.87, "interband_onset_eV": null, "reflectance_percent": {"450 nm": 43, "550 nm": 57, "633 nm": 63, "650 nm": 63}, "permittivity_at_633_nm": {"ε1": -6.8, "ε2": 27}, "dip_in_reflectance": {"wavelength_nm": 460, "reflectance_percent": 43}, "interband_ε2": {"0.5 eV": 42, "0.75 eV": 28, "1 eV": 31, "1.25 eV": 40, "1.5 eV": 39, "2 eV": 25, "3 eV": 14, "5 eV": 9.6}, "plasmonic_quality_−ε1/ε2_at_633_nm": 0.25, "colour_CIELAB": {"L*": 80, "a*": 3, "b*": 13, "C*": 13}, "sunlight_absorbed_by_an_opaque_piece_percent": 44, "daylight_through_a_10_nm_film_percent": 26, "width_of_hyperbolic_range_eV": 0.0, "absorption_of_a_small_sphere_in_water_um2_per_um3": {"400 to 700 nm": 16, "700 to 1350 nm": 3.2}, "mean_interband_ε2_from_800_to_2500_nm": 34}, "ground_state": {"method": "r²SCAN", "program": "dft", "energy_above_hull_meV_per_atom": 68, "magnetic_order": "none"}, "notes_on_the_results": {"notes": ["The free electrons' plasma energy is 2.31 eV (1.8 across c and 3.1 along c). The plasmon is given for light polarised along c, where the crystal conducts best. That polarisation's ε₁ first rises through zero at 0.53 eV, but with an ε₂ of 23 that is too damped to count as a plasmon. The lowest zero that is sharp, or has little loss, is the plasmon at 17.87 eV.", "Up to 8 eV, the mean ε₂ of the transitions between bands has local peaks of 38 at 1.4 eV, 15 at 3.2 eV and 13 at 4.4 eV. For light polarised along c, the ε₂ of the transitions between bands is already over 1 at 0.3 eV, the lowest energy that is looked at, so no onset is given. A clear window, in which it stays under 1 just above the plasmon, is looked for only where the plasmon lies under 5 eV.", "At 633 nm, depending on the polarisation, it reflects 65% across c and 60% along c, a contrast of 4 points by the unrounded values.", "Between 0.5 and 5 eV, a small sphere of it in water absorbs with its most prominent peak at 3.71 eV, where its cross-section for each volume is 37 μm² per μm³ and ε is −0.40 + 8.9i for the polarisation that absorbs most. By 5 eV that cross-section has risen further, to 54. The sphere's plasmon needs ε₁ near −3.5 and a small ε₂.", "From 5.93 eV to 6.33 eV, ε₁ is negative for one polarisation and positive for another, and that is the widest of several such stretches. But to count as hyperbolic it has to be larger in size than ε₂ in both, and no such range is 0.05 eV wide. Within that stretch it comes nearest at 6.16 eV, where ε is 0.69 + 7.7i across c and −0.84 + 8.7i along c."]}, "run_times": {"this_property": ["r²SCAN single point with independent-particle optics (9 atoms, 396 k-points, 126 bands, k·p interpolation between the k-points): 42 s on 4 vCPUs (AMD EPYC)."]}}